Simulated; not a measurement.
{"formula": "C11H14N2O5", "space_group": "P2_1", "property": "spin–orbit splittings at the band edges", "method": {"name": "r²SCAN with spin–orbit coupling", "program": "dft", "known_error": "In our tests on 11 semiconductors with no atom heavier than tellurium, r²SCAN's split-off energies were typically 5% under the measured ones (in Carrier and Wei, arXiv:cond-mat/0403409), while its gaps are usually too narrow, and its spin splittings have had only one test against measurement (Sakano et al., arXiv:1205.3005)."}, "notes": ["The bands, and so the gap, were made self-consistent with spin–orbit coupling, with no atom moved.", "Coordinates of k are in the reciprocal axes of the conventional cell.", "The remaining notes are on the crystal's structure and ground state.", "In a crystal of molecules, the gap in r²SCAN+rVV10 was typically 35 to 45% narrower than by G₀W₀ in our tests."], "structure": {"cell": {"a": 7.117, "b": 5.249, "c": 15.113, "beta": 90.55}, "sites": [["C", "2a", -0.0046, 0, 0.0929], ["C", "2a", 0.1906, 0.9374, 0.2656], ["C", "2a", 0.2024, 0.9671, 0.1161], ["C", "2a", 0.2138, 0.93, 0.4326], ["C", "2a", 0.2473, 0.6765, 0.2293], ["C", "2a", 0.2472, 0.9702, 0.7094], ["C", "2a", 0.313, 0.989, 0.3466], ["C", "2a", 0.3338, 0.0596, 0.0452], ["C", "2a", 0.361, 0.3349, 0.6212], ["C", "2a", 0.4224, 0.9729, 0.7572], ["C", "2a", 0.4444, 0.6437, 0.2655], ["H", "2a", 0.0384, 0.7027, 0.9081], ["H", "2a", 0.0361, 0.417, 0.9715], ["H", "2a", 0.0416, 0.9593, 0.2794], ["H", "2a", 0.0927, 0.4086, 0.8576], ["H", "2a", 0.1022, 0.0718, 0.4406], ["H", "2a", 0.1023, 0.1631, 0.6105], ["H", "2a", 0.1573, 0.5194, 0.2499], ["H", "2a", 0.1918, 0.5832, 0.4783], ["H", "2a", 0.3124, 0.9458, 0.488], ["H", "2a", 0.3042, 0.9642, -0.0175], ["H", "2a", 0.316, 0.2645, 0.0366], ["H", "2a", 0.3611, 0.1865, 0.348], ["H", "2a", 0.4488, 0.832, 0.8078], ["H", "2a", 0.4787, 0.0198, 0.065], ["O", "2a", 0.1182, 0.8187, 0.7202], ["O", "2a", 0.1345, 0.681, 0.4299], ["O", "2a", 0.2406, 0.7019, 0.1357], ["O", "2a", 0.2471, 0.0993, 0.1954], ["O", "2a", 0.339, 0.4941, 0.5621], ["N", "2a", 0.2286, 0.1601, 0.6445], ["N", "2a", 0.4743, 0.8197, 0.3311]], "relaxed_in": "r²SCAN+rVV10", "starting_structure": "a measured one from the Crystallography Open Database"}, "values": {"r²SCAN_gap_without_the_coupling_eV": 3.87, "r²SCAN_gap_with_the_coupling_eV": 3.87, "valence_top_at": "zone-boundary point k = (0, 0, 0.5)", "conduction_bottom_at": "zone-boundary point k = (0, 0.5, 0.5)", "valence_spin_splitting_meV": 0, "valence_spin_splitting_coefficient_α_eV_Å": "under 0.05", "conduction_spin_splitting_meV": 0}, "ground_state": {"method": "r²SCAN+rVV10", "program": "dft", "energy_above_hull_meV_per_atom": 192, "magnetic_order": "none"}, "notes_on_the_results": {"notes": ["Without the coupling, neither edge is a threefold level that lies clear of the other bands, so no split-off energy is given.", "Spins at the valence edge: the band's two branches lie within 1 meV of each other. Near the zone-boundary point k = (0, 0, 0.5) they have no splitting that is linear in k, or one with a coefficient under 0.05 eV Å.", "Spins at the conduction edge: the band's two branches lie within 1 meV of each other. At the zone-boundary point k = (0, 0.5, 0.5) the level is fourfold, or nearly, so no one linear coefficient describes it.", "The remaining notes are on the crystal's structure and ground state.", "Its volume ends 7% smaller than in the measured structure from which it began. The calculation leaves out thermal and zero-point expansion."]}, "run_times": {"this_property": ["r²SCAN single point, 2 runs (64 atoms): 14 s (24 k-points) and 14 s (72 k-points) on 16 vCPUs.", "r²SCAN single point with band energies, 3 runs (64 atoms, 24 k-points): from 38 s (bands at 18 k-points) to 40 s (bands at 44 k-points) on 16 vCPUs (Intel Xeon), summing to 2.0 min.", "r²SCAN+SOC single point with band energies (64 atoms, 24 k-points, with a search for the band edges over many further k-points): 1.7 min on 16 vCPUs (AMD EPYC).", "Together these used 66 vCPU-minutes."]}}